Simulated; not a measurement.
{"formula": "MgSiP2", "space_group": "Pna2_1", "property": "point defect", "of": {"defect": "P vacancy", "site": ["P", "4a", 0.1029, 0.1458, 0.3997]}, "method": {"name": "r²SCAN supercell at one k-point, searched from several starting structures in PBEsol, corrected for its size, and set against HSE06's band edges", "program": "VASP 6.6.1, with our DFT code for the band edges and the permittivity, and pydefect 0.10.1 for the correction", "known_error": "Seven anion vacancies' levels were 0.6 eV from measured ones on average; formation energies were 0.5 eV off for Schottky and Frenkel pairs, nearly all in halides, and a like calculation of neutral oxygen vacancies was 0.8 eV off."}, "notes": ["The remaining notes are on the crystal's structure and ground state.", "The gap in r²SCAN is typically 20 to 30% too narrow, by our tests."], "caution": "Some of these results are doubtful; see the notes after them.", "values": {"host_band_gap_eV": 2.54, "stable_charges": [3, 2, 1, 0, -1], "further_charges_may_be_stable": true, "transition_levels": [{"charges": "+3/+2", "above_valence_band_eV": 0.42, "below_conduction_band_eV": 2.12}, {"charges": "+2/+1", "above_valence_band_eV": 0.51, "below_conduction_band_eV": 2.04}, {"charges": "+1/0", "above_valence_band_eV": 1.18, "below_conduction_band_eV": 1.37}, {"charges": "0/-1", "above_valence_band_eV": 1.58, "below_conduction_band_eV": 0.97}], "formation_energy_with_fermi_level_at_valence_band_top_eV": {"+3": 0.73, "+2": 1.15, "+1": 1.65, "0": 2.83, "-1": 4.41}, "formation_energy_with_fermi_level_in_mid_gap_eV": 2.83, "growth_for_these_energies": {"favours_the_defect": "most", "chemical_potentials_from_elements_at_0_K_eV": {"P": -0.54}, "in_equilibrium_with": ["elemental Si", "solid Mg₃P₂ from the Materials Project"]}, "opposite_growth": {"chemical_potentials_from_elements_at_0_K_eV": {"P": -0.09}, "in_equilibrium_with": ["solid MgP₄ from the Materials Project", "solid SiP from the Materials Project"], "adds_to_formation_energy_eV": 0.46}, "unpaired_electrons": {"+3": 0, "+2": 1, "+1": 0, "0": 1, "-1": 0}, "capture_of_a_carrier": {"charge_before": 1, "captures": "electron", "zero_phonon_line_eV": 1.37, "relaxation_energy_eV": 0.28, "mean_phonon_energy_meV": 34, "huang_rhys_factor": 8.1, "classical_barrier_to_nonradiative_capture_eV": 1.05, "emission_peak_if_radiative_eV": 1.09, "emission_width_at_300_K_eV": 0.3}}, "structure": {"cell": {"a": 6.574, "b": 8.04, "c": 6.349}, "sites": [["Mg", "4a", 0.0881, 0.1205, 0], ["Si", "4a", 0.0694, 0.626, 0.0038], ["P", "4a", 0.0524, 0.6072, 0.3593], ["P", "4a", 0.1029, 0.1458, 0.3997]], "relaxed_in": "r²SCAN", "starting_structure": "a calculated one from the Alexandria database"}, "ground_state": {"method": "r²SCAN", "program": "our DFT code", "energy_above_hull_meV_per_atom": 0, "magnetic_order": "none"}, "notes_on_the_results": {"notes": ["Charges from +3 to −1 were calculated, in a supercell of 64 atoms whose images lie 12.2 Å apart. There, at one mean-value k-point, away from Γ, VASP relaxed 14 defect structures with PBEsol, and then, with r²SCAN, the best at each charge that the defect held. A relaxation stops, often at its first step in the second functional, once it is predicted to gain under 4 meV more in the first or 8 meV in the second, and that gain is counted. One that runs out of steps may have up to 50 meV left. The size correction (after Kumagai and Oba) uses a static permittivity of 9.7 to 10.4 by axis. Of two sites it is on the one that is lowest at a charge of +3, by 0.46 eV in PBEsol. Its other charges were started only there, and on another site its levels may differ.", "Aligned by the mean electrostatic potential, HSE06's valence-band top lies 0.31 eV below r²SCAN's, and its conduction-band bottom 0.10 eV above r²SCAN's, whose gap is 2.13 eV with the supercell's settings. Unless it is said below, a deep level stays put while those edges move, so its depth changes by that edge's shift.", "At a charge of +3, its 2 nearest Si (at first 2.26 Å away) move about 0.6 Å outwards, and its 2 nearest Mg (at first 2.56 Å away) move by 0.4 to 0.7 Å outwards. At a charge of +2, with one unpaired electron and 47% of the atoms' spin on one Si, its 2 nearest Si (at first 2.26 Å away) move by 0.1 to 0.5 Å outwards, and its 2 nearest Mg (at first 2.56 Å away) move by 0.3 to 0.7 Å outwards. At a charge of +1, its 2 nearest Si (at first 2.26 Å away) move by up to 0.1 Å outwards and 0.2 Å inwards, and its 2 nearest Mg (at first 2.56 Å away) move by up to 0.2 Å outwards and 0.1 Å inwards. At a charge of 0, with one unpaired electron and 50% of the atoms' spin on two Si, its 2 nearest Si (at first 2.26 Å away) move about 0.1 Å inwards, and its 2 nearest Mg (at first 2.56 Å away) move by up to 0.4 Å inwards. At a charge of −1, its 2 nearest Si (at first 2.26 Å away) move about 0.15 Å inwards, and its 2 nearest Mg (at first 2.56 Å away) move by 0.3 to 0.6 Å inwards.", "At a charge of +1 the defect can capture an electron from the conduction-band bottom, which frees 1.37 eV. The atoms then move, by 2.8 amu^½ Å in mass-weighted distance, and give 0.28 eV to phonons, so the emission peaks at 1.09 eV. Of that relaxation, 0.05 eV is the correction for the cell's size, mostly for the ions' polarisation beyond it. The motion and its forces are only those within the cell. By the forces that set off that motion, the phonons' mean energy is 34 meV, and so the Huang–Rhys factor is 8.1. That makes the band 0.23 eV wide at half its height in the cold, and 0.30 eV at 300 K. The two states' parabolas cross 1.1 eV up, which is the classical barrier to capture without light. Any error in HSE06's gap passes into these energies. Stiff modes rule the phonons' mean energy, so the Huang–Rhys factor is a lower bound. In our tests in GaN, this method's emission peaks were 0.15 to 0.9 eV too low.", "A separate search, for the crystal's doping limits, found this defect lower, with a formation energy at the valence-band top of 1.47 eV at a charge of +1 and 3.98 eV at −1, though perhaps on another site. So a stable charge or a level may be missing or wrong here.", "The charge +2 is stable by only 0.04 eV, which is within this method's error, so it may not be stable at all. HSE06 often makes so wide a gap too narrow, by a few tenths of an eV or, in the widest, by over 2 eV, so levels may lie further from one edge or both than is given, and one just inside the true gap may be missed. The edges' error also passes into the formation energies of charged states, and of those with a shallow or localised carrier.", "Another form of this crystal is 2 meV per atom lower, so this one may be unstable to a distortion that this supercell can't hold."]}, "run_times": {"this_property": ["Our DFT code, r²SCAN single point (16 atoms, 36 k-points): 12 s on 4 vCPUs (AMD EPYC).", "Our DFT code, HSE06 single point with band energies (16 atoms, 36 k-points, bands at 6 k-points): 2.0 min on 16 vCPUs (AMD EPYC).", "Our DFT code, r²SCAN single point with band energies (16 atoms, 64 k-points, bands at 4 k-points): 15 s on 4 vCPUs (AMD EPYC).", "Our DFT code, r²SCAN DFPT Γ-point phonons, permittivity and Born charges with their ground state (16 atoms, 48 k-points, 180-point k-mesh for the density and further k-points of its own for the field's response): 90 s on 16 vCPUs (AMD EPYC).", "pydefect, finite-size charge corrections, 16 runs: 2 to 3 s each on 4 vCPUs, summing to 34 s.", "Its runs, timed or not, include those on the perfect crystal, and any on an element, but not those behind its hull of competing phases."]}}